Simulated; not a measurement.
{"formula": "Sr2MgS3", "space_group": "Pnma", "property": "barrier to an ion's migration", "of": {"ion": "Mg", "charge": 2, "mechanism": "interstitial", "path": "the easiest that leads in all three directions"}, "method": {"name": "r²SCAN in a supercell, on paths from nudged elastic bands in the learned potential PET-MAD", "program": "The DFT code, with UPET 0.3.1 and ASE 3.30 for the paths", "known_error": "For insulators' own interstitials we have compared only four barriers with measurements, and plain r²SCAN was 0.2 to 0.4 eV too low for F in three fluorites, and 0.06 for Ag in AgBr; the highest of those barriers is about 1.0 eV."}, "notes": ["The barrier is the least energy, above the lowest form of one isolated interstitial, at which the hops that were found join into one network in three directions. The energy to make the interstitial, its binding to other defects, and zero-point motion are left out.", "The supercell has 96 atoms and repeats every 12.0 Å, with the crystal's lattice held. The interstitial is made by adding Mg²⁺, against a uniform background charge, so no polaron goes with it.", "The potential's own figures, the hops' lengths and the size corrections come from structures that the learned potential PET-MAD relaxed and DFT didn't. The potential was trained on r²SCAN, and has no notion of charge.", "Each energy has its own size correction, for the strain between the defect and its periodic copies, which the potential finds in a cell of 288 atoms.", "The search follows a limited number of forms and hops, and can miss a lower path.", "Fixed settings of the search for hops, unless a run says otherwise: BFGS relaxes the defect's forms to 0.015 eV/Å or for 150 steps, whichever comes first. Each hop is first relaxed halfway along, in up to 5 of the roomiest ways past the atoms in between. Only hops that may bear on a barrier, and a few more, get a band, by one of those ways. Another way gets one only if its middle lies below that band's top, so a lower way can be missed. A band starts with 5 to 9 images between its ends, and has springs of 1 eV/Å² and the improved tangent. FIRE moves it to 0.3 eV/Å or for 25 steps, and then, with its top image climbing and looser limits for the others, to 0.04 eV/Å or for 80 steps. A band that passes a resting place is split there. A top image that hasn't settled is then moved on its own, by BFGS. A hop is given up if its ends relax to other places, if over 0.12 eV/Å is left on its top image, or if an atom jumps over 2.2 Å between images. In a larger cell BFGS relaxes each form and saddle to 0.01 eV/Å or for 110 steps, with a saddle kept from moving along its unstable mode, or along its band if none is found. It counts as lost there if its fastest atom's distance to one of its 4 nearest neighbours changes by over 0.3 Å. Any band still running 120 minutes into the search is stopped, and so is any relaxation at 180 minutes.", "Fixed settings of the denser bands in PET-MAD: up to 12 hops that still have no saddle, and may decide the easiest path or the barrier that was asked for, get such bands from two starts, and keep the lower. Those have 7 to 35 images between their ends, whatever number the run has set, and springs of 5 eV/Å². FIRE moves them whole for up to 250 steps, and only then do their top images climb, by BFGS. They are given up 220 minutes into the search, and in this potential the search's other two limits on time are 180 minutes longer than usual.", "Fixed settings of DFT's correction of a hop: it takes up to 10 quasi-Newton steps, which start from the potential's force constants and move no atom over 0.2 Å. They end once the next is predicted to change the energy by under 0.02 eV, or 0.06 after the last that is allowed, and that change is added. A saddle whose first forces reach 0.15 eV/Å (rms) is also tested by a step off it, if any step is left.", "The remaining notes are on the crystal's structure and ground state.", "The gap in r²SCAN is typically 20 to 30% too narrow, by our tests."], "structure": {"cell": {"a": 8.663, "b": 4.122, "c": 16.564}, "sites": [["Sr", "4c", 0.0934, 0.25, 0.2178], ["Sr", "4c", 0.2161, 0.25, 0.9516], ["Mg", "4c", 0.1081, 0.25, 0.6247], ["S", "4c", 0.0357, 0.25, 0.4031], ["S", "4c", 0.1648, 0.25, 0.7695], ["S", "4c", 0.3679, 0.25, 0.5723]], "relaxed_in": "r²SCAN", "starting_structure": "a calculated one from the Open Quantum Materials Database"}, "values": {"barrier_in_all_three_directions_eV": 1.22, "hops_calculated_in_DFT": [{"between": "form A and form D", "atoms_move_by_Å": [2.6, 1.38], "saddle_above_the_lowest_form_eV": 0.99}, {"between": "form A and form D", "atoms_move_by_Å": [4.06, 1.38], "saddle_above_the_lowest_form_eV": 1.22}, {"between": "form A and form B", "atoms_move_by_Å": [4.21, 1.38], "saddle_above_the_lowest_form_eV": 1.22}, {"between": "form D and form F", "atoms_move_by_Å": [2.7, 1.14, 1.13], "saddle_above_the_lowest_form_eV": 1.22}, {"between": "form D and form B", "length_Å": 4.5, "saddle_above_the_lowest_form_eV": 1.22}, {"between": "form C and form D", "atoms_move_in_step": false, "atoms_move_by_Å": [4.0, 1.85], "saddle_above_the_lowest_form_eV": 1.23}], "neighbours_of_the_ion_that_moves_farthest": {"at_the_limiting_saddle": "3 S at 2.27 to 2.58 Å and 2 Sr at 2.99 Å", "nearest_other_atom_there": "Mg at 3.09 Å", "nearest_S_there_had_they_not_moved": "2.09 to 3.05 Å"}, "size_correction_in_the_barrier_eV": -0.07, "by_the_learned_potential_alone": {"barrier_in_all_three_directions_eV": 1.08, "energies_along_the_limiting_hop_without_size_correction_eV": [0.0, 0.08, 0.31, 0.46, 0.33, 0.5, 0.65, 0.57, 0.49, 0.76, 1.02, 1.16, 0.94, 0.5, 0.34], "limiting_hop_bows_by_Å": 1.4}}, "ground_state": {"method": "r²SCAN", "program": "dft", "energy_above_hull_meV_per_atom": 58, "magnetic_order": "none"}, "notes_on_the_results": {"notes": ["As the potential relaxes it, without DFT, the interstitial can rest in several forms. Form A is a pair of Mg atoms 2.74 Å apart, in place of one on a site of Mg. Form B, which is 0.39 eV higher, is at (0.47, 0.15, 0.41), with 4 S at 2.36 to 2.72 Å and 4 Sr at 3.04 to 3.33 Å. Form C, which is 0.29 eV higher, is at (0.06, 0.25, 0.52), with 4 S at 2.25 to 2.48 Å, 3 Sr at 3.34 Å and 1 Mg at 2.48 Å. Form D, which is 0.37 eV higher, is at (0.24, 0.25, 0.32), with 3 S at 2.31 Å and 4 Sr at 3.02 to 3.34 Å. Form E, which is 0.53 eV higher, is at (0.43, 0.15, 0.00), with 4 S at 2.32 to 2.63 Å, 1 Sr at 2.95 Å and 3 Mg at 2.89 to 3.36 Å (1 atom of Sr has moved 1.0 Å). Form F, which is 0.65 eV higher, is spread out, with 3 Mg atoms off their sites in place of 2, whose sites span 4.12 Å.", "For the interstitial, DFT's energy is that of a structure which the potential relaxed and DFT didn't, since DFT's forces on it were already small. The path also needs 2 other kinds of hop, with lower saddles, which this calculation left to the potential.", "In the potential, and before any correction for the cell's size, the limiting hop has a resting place on the way, 0.67 eV below the saddle.", "On the potential's interstitial and saddle, r²SCAN found forces of 0.04 eV/Å (rms). Relaxing the saddle in r²SCAN moved atoms by up to 0.09 Å. That took 1 step for the saddle.", "Of 55 candidate hops, the potential has a finished band for 44. The search dropped 8 of the 55 beforehand, for lying over about 5 eV halfway or for sliding to another resting place. With no correction for the cell's size, it has the limiting hop's top at 1.16 eV. The lowest hops that this calculation left to the potential are one from form A to form C, of 1.75 Å in the ac plane, with its top at 0.46 eV; one from form D to form B, of 2.60 Å, at 0.49 eV; one from form E to form E, of 0.84 Å along b, at 0.61 eV. Those with no finished band include one from form B to form B, of 0.79 Å along b, whose roughly relaxed middle lies at 0.33 eV.", "The easiest path, which crosses the crystal along b, takes 0.65 eV, by a calculation that rests partly on structures which only the potential relaxed.", "In the supercell the potential has 0.65 eV for the saddle that limits its own easiest path, and on the same structures, with no atom moved, a second potential, PET-OMat, has 0.62 eV."]}, "run_times": {"this_property": ["The learned potential PET-MAD, relaxations and nudged elastic bands for an interstitial's hops, then single points of the smaller cell in PET-OMat (97 atoms, at least 44 paths, minima and saddles relaxed again with 289 atoms): 3.8 h on 16 vCPUs (AMD EPYC).", "The learned potential PET-MAD, finite-difference Hessian to precondition DFT's steps, 7 runs (97 atoms): 50 to 65 s each on 4 vCPUs (Intel Xeon), summing to 6.7 min.", "r²SCAN single point, 13 runs (97 atoms, 1 k-point, charged cell): 14 to 22 s each on 16 vCPUs, summing to 3.8 min.", "Together these used 63 vCPU-hours."]}}